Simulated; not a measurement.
{"material": "AlN with Li on 4.17% of the cation sites and Ta on 4.17% of the cation sites, stress-free", "series": ["AlN with 2 Li on cation sites and 2 X on cation sites, in a cell of 48 formula units, stress-free: the element X changes", "AlN with n Li on cation sites and n Ta on cation sites, in a cell of 48 formula units, stress-free: the number n changes"], "method": "Plane-wave PAW DFT in our DFT code, with static nuclei, in a neutral periodic cell of 48 formula units, Al44Li2Ta2N48. Structures were searched with the learned potential PET-MAD, which also proposed the steps, and relaxed on r²SCAN+rVV10's forces at the k-point (¼, ¼, ¼). Values in r²SCAN, PBEsol and LDA are each relaxed again in that functional, on its own lattice, and HSE06's are single points on the r²SCAN+rVV10 structures. Energies, gaps and charges are taken on four k-points that include Γ, after a search for lower electronic states, which also tries spin in the main method, and in the others if the gap is narrow. A gap is between the last filled and the first empty level there, a defect's included. The smooth cutoff is centred at 570 eV, or 510 eV in HSE06. The cell's size and c/a are free, and it keeps its hexagonal shape. The cations are in one fixed quasi-random arrangement. Coordinations are Hoppe's effective ones, with their weighted bond lengths. The dopants' and vacancies' sites aren't searched again in the reversed state, so it can differ in energy. Uniform reversal is a climbing elastic band on which the columns of atoms along c are held in step. The atoms are otherwise free. A barrier is its top over the starting state. That top wasn't tested for a second unstable direction, so a lower way may lie beside it. The polarisation is half the charge that a reversal moves along c, by Berry phases. Those phases, and the images' and the reversed state's energies, are at (¼, ¼, ¼). The steepest slope is the field along c at which the band's own path would run downhill throughout. Nothing is relaxed in a field, so it only estimates the intrinsic coercive field. Real films switch by nuclei and moving walls, at lower fields. The free path holds no atoms, and its barrier depends on the cell's size. It was searched with PET-MAD, on which its way between the saddles rests. The other methods have only the saddle that is highest in the main one.", "known_errors": ["The checks against measurements give mean differences, for r²SCAN+rVV10 unless another method is named. Our marks were set beforehand. A value's is in brackets, and changes between compositions or stresses have to be within 50% of their size, with 80% going the right way.", "The polarisation, against the remanent one of AlScN, AlBN, AlYN, AlGdN, GaScN and ZnMgO films: 7% off on 15 values (mark 10%); the changes are 37% off; 6 of 6 go the right way. This met our marks.", "The steepest slope of a uniform reversal's energy against its polarisation, in stress-free cells, against alloy films' coercive fields: 4.0 times as large on 9 values (mark 50%). This missed our marks. In clamped AlScN it's 6 times. Films switch by nuclei and moving walls.", "That slope's relative changes, against those of coercive fields: the changes are 39% off; 12 of 14 go the right way. This met our marks.", "Barriers have no measured values. Other dopants weren't checked, nor the effects of vacancies.", "VASP's r²SCAN+rVV10 differs by 1% on 6 barriers (of 228 meV per formula unit on average).", "In undoped crystals, on 24 barriers (of 409 meV per formula unit on average), the differences from the RPA are 3% for r²SCAN+rVV10, 4% for r²SCAN, 8% for PBEsol, 4% for LDA and 2% for HSE06.", "The free path is searched twice, the second time harder, and the lower sound one is kept. ", "Our DFT code warns that the Berry phases' mesh is coarse, but 2×2×4 k-points changed 7 polarisations by 0.2% at most.", "Another quasi-random arrangement of the dopants changed 12 uniform barriers by 4% on average, and 19 meV per formula unit at most."], "starting_state": {"r²SCAN+rVV10": {"a_A": 3.128, "c_A": 4.975, "c_over_a": 1.59, "mean_u": 0.3836, "least_and_most_buckling_of_a_column_A": [0.48, 0.62], "volume_per_cation_site_A3": 21.08, "by_element": {"Al": {"coordination": 3.9, "bond_A": 1.888, "bader_charge_e": 2.5}, "Li": {"coordination": 3.9, "bond_A": 2.044, "bader_charge_e": 0.87}, "Ta": {"coordination": 4.0, "bond_A": 1.941, "bader_charge_e": 2.53}, "N": {"coordination": 3.9, "bond_A": 1.896, "bader_charge_e": -2.43}}}, "gap_eV": {"r²SCAN+rVV10": 2.83, "HSE06": 3.73}}, "uniform_reversal": {"by the layered hexagonal structure": {"motion": "Each buckled layer flattens, and buckles the other way.", "barrier_meV_per_formula_unit": {"r²SCAN+rVV10": 159.1, "r²SCAN": 168.0, "PBEsol": 130.0, "LDA": 126.9, "HSE06": 156.4}, "polarisation_uC_per_cm2": {"r²SCAN+rVV10": 130.8, "r²SCAN": 130.7, "PBEsol": 129.5, "LDA": 131.3}, "steepest_slope_as_a_field_there_and_back_MV_per_cm": {"r²SCAN+rVV10": [22.8, 21.5], "r²SCAN": [23.9, 22.2], "PBEsol": [19.3, 17.9], "LDA": [19.3, 18.0]}, "reversed_state's_energy_meV_per_formula_unit": {"r²SCAN+rVV10": 4.6, "r²SCAN": 4.8, "PBEsol": 4.4, "LDA": 4.1}, "r²SCAN+rVV10": {"anions'_mean_travel_against_the_cations_A": 1.155, "effective_charge_of_an_anion_over_that_travel_e": -2.98, "images": {"charge_switched_uC_per_cm2": [0.0, 8.7, 21.1, 39.2, 64.2, 96.1, 131.7, 163.1, 195.5, 221.1, 239.7, 252.5, 261.6], "energy_meV_per_formula_unit": [0.0, 13.9, 50.4, 99.9, 143.0, 159.2, 153.6, 157.5, 142.1, 101.0, 53.0, 17.8, 4.6], "largest_force_left_eV_per_A": 0.05}}, "top": {"r²SCAN+rVV10": {"a_A": 3.281, "c_A": 4.273, "c_over_a": 1.302, "mean_u": 0.4703, "least_and_most_buckling_of_a_column_A": [0.1, 0.14], "volume_per_cation_site_A3": 19.92, "by_element": {"Al": {"coordination": 4.3, "bond_A": 1.926, "bader_charge_e": 2.52}, "Li": {"coordination": 4.3, "bond_A": 2.038, "bader_charge_e": 0.87}, "Ta": {"coordination": 4.6, "bond_A": 1.987, "bader_charge_e": 2.58}, "N": {"coordination": 4.3, "bond_A": 1.932, "bader_charge_e": -2.46}}}, "gap_eV": {"r²SCAN+rVV10": 2.16, "HSE06": 2.99}}}}, "lowest_free_path_found": {"search": "PET-MAD relaxed 10 paths, towards 1 reversed state. The one that was kept, by its r²SCAN+rVV10 top, began as the route by the layered hexagonal structure, taken by single columns. It has 18 high summits in PET-MAD, of which r²SCAN+rVV10 refined 1.", "barrier_meV_per_formula_unit": {"r²SCAN+rVV10": 77.4, "r²SCAN": 73.8, "PBEsol": 75.2, "LDA": 78.2, "HSE06": 73.9}, "r²SCAN+rVV10": {"barrier_eV_per_cell": 3.72, "barrier_over_the_lowest_uniform_one": 0.49, "columns_at_the_top": {"under a fifth of the way": 8, "on their way": 1, "over four fifths of the way": 15}}, "top": {"r²SCAN+rVV10": {"a_A": 3.138, "c_A": 5.038, "c_over_a": 1.606, "mean_u": 0.5407, "least_and_most_buckling_of_a_column_A": [-0.65, 0.62], "volume_per_cation_site_A3": 21.48, "by_element": {"Al": {"coordination": 3.9, "bond_A": 1.885, "bader_charge_e": 2.5}, "Li": {"coordination": 3.9, "bond_A": 2.045, "bader_charge_e": 0.87}, "Ta": {"coordination": 4.0, "bond_A": 1.943, "bader_charge_e": 2.53}, "N": {"coordination": 3.9, "bond_A": 1.892, "bader_charge_e": -2.43}}}, "gap_eV": {"r²SCAN+rVV10": 2.67, "HSE06": 3.55}}}, "changes": {"from": "AlN, stress-free", "the barrier to uniform reversal by the layered hexagonal structure, in meV per formula unit": {"r²SCAN+rVV10": -67.1, "r²SCAN": -66.8, "PBEsol": -64.5, "LDA": -67.2, "HSE06": -67.2, "methods_agree_on_the_sign": "yes"}, "the barrier on the lowest free path found, in meV per formula unit": {"r²SCAN+rVV10": -17.6, "r²SCAN": -17.6, "PBEsol": -17.3, "LDA": -17.8, "HSE06": -18.1, "methods_agree_on_the_sign": "yes"}, "the polarisation that reverses by the layered hexagonal structure, in μC/cm²": {"r²SCAN+rVV10": -4.2, "r²SCAN": -4.0, "PBEsol": -4.3, "LDA": -4.7, "methods_agree_on_the_sign": "yes"}}, "r²SCAN+rVV10_structure_at_the_top_by_the_layered_hexagonal_structure": {"cell_A": [[9.843, 0.0, 0.0], [0.0, 11.366, 0.0], [0.0, 0.0, 8.545]], "fractional_positions": {"Al": "0.0039 0.0000 0.9776; 0.1688 0.2454 0.9792; 0.0006 0.1660 0.2280; 0.1637 0.4136 0.2158; 0.9991 0.0001 0.4795; 0.1651 0.2474 0.4777; 0.9996 0.1672 0.7288; 0.1618 0.4137 0.7402; 0.9979 0.5006 0.9802; 0.1637 0.7555 0.9791; 0.0040 0.6661 0.2290; 0.1705 0.9214 0.2428; 0.9945 0.4994 0.4770; 0.1634 0.7530 0.4780; 0.0032 0.6646 0.7282; 0.1688 0.9194 0.7149; 0.3318 0.0015 0.9685; 0.4972 0.2479 0.9624; 0.3358 0.1646 0.2402; 0.5007 0.4087 0.2106; 0.5030 0.2482 0.4942; 0.3335 0.1643 0.7169; 0.3354 0.4981 0.9769; 0.4978 0.7571 0.9653; 0.3293 0.6684 0.2151; 0.4945 0.9239 0.2425; 0.5011 0.7534 0.4914; 0.3294 0.6688 0.7406; 0.4972 0.9236 0.7160; 0.6644 0.9992 0.9786; 0.8337 0.2468 0.9800; 0.6638 0.1662 0.2250; 0.8343 0.4125 0.2247; 0.6687 0.9999 0.4786; 0.8321 0.2480 0.4770; 0.6680 0.1652 0.7318; 0.8369 0.4136 0.7328; 0.6644 0.4950 0.9544; 0.8386 0.7538 0.9665; 0.8352 0.9219 0.2259; 0.6695 0.4961 0.5020; 0.8368 0.7537 0.4898; 0.6687 0.6678 0.7353; 0.8345 0.9215 0.7317", "Li": "0.3323 0.0025 0.4860; 0.5008 0.4121 0.7419", "Ta": "0.3353 0.4973 0.4802; 0.6669 0.6656 0.2208", "N": "0.0018 0.0009 0.2129; 0.1662 0.2493 0.2141; 0.9984 0.1665 0.4627; 0.1603 0.4164 0.4569; 0.9982 0.0020 0.7141; 0.1628 0.2525 0.7124; 0.0004 0.1666 0.9640; 0.1657 0.4170 0.9691; 0.9985 0.5005 0.2137; 0.1660 0.7513 0.2153; 0.9974 0.6653 0.4638; 0.1564 0.9128 0.4690; 0.0004 0.4986 0.7133; 0.1670 0.7479 0.7115; 0.0006 0.6663 0.9632; 0.1640 0.9154 0.9574; 0.3325 0.0010 0.2029; 0.4997 0.2463 0.2064; 0.3340 0.1806 0.4685; 0.5085 0.4166 0.4516; 0.3318 0.9998 0.7266; 0.5033 0.2416 0.7191; 0.3308 0.1684 0.9576; 0.4988 0.4177 0.9771; 0.3312 0.5005 0.2142; 0.4959 0.7524 0.2090; 0.3360 0.6698 0.4569; 0.5103 0.9114 0.4694; 0.3214 0.5048 0.7122; 0.4990 0.7464 0.7180; 0.3323 0.6675 0.9686; 0.5018 0.9172 0.9574; 0.6657 0.9985 0.2137; 0.8336 0.2485 0.2136; 0.6678 0.1659 0.4611; 0.8310 0.4160 0.4604; 0.6702 0.9998 0.7134; 0.8339 0.2501 0.7133; 0.6691 0.1650 0.9655; 0.8342 0.4150 0.9667; 0.6685 0.4973 0.2058; 0.8385 0.7515 0.2092; 0.6683 0.6653 0.4632; 0.8341 0.9154 0.4605; 0.6787 0.5056 0.7218; 0.8349 0.7519 0.7181; 0.6674 0.6692 0.9647; 0.8344 0.9175 0.9666"}}, "run_times": ["one route's r²SCAN+rVV10 relaxations and elastic bands in our DFT code, with starts and steps from PET-MAD (96 atoms): 724 s on 8 vCPUs (AMD EPYC 9755).", "a search for paths with PET-MAD, and its r²SCAN+rVV10 saddles in our DFT code, 2 runs (96 atoms): 2,146 to 6,976 s each on 16 vCPUs (AMD EPYC 9755, Intel Xeon 6975P-C).", "r²SCAN+rVV10 single points in our DFT code, with a search for lower electronic states and Bader charges (96 atoms): 624 s on 8 vCPUs (AMD EPYC 9755).", "the phases, bands and saddle relaxed again in r²SCAN, in our DFT code, with steps from PET-MAD (96 atoms): 341 s on 8 vCPUs (AMD EPYC 9755).", "r²SCAN single points in our DFT code, with a search for lower electronic states (96 atoms): 249 s on 8 vCPUs (AMD EPYC 9755).", "the phases, bands and saddle relaxed again in PBEsol, in our DFT code, with steps from PET-MAD (96 atoms): 293 s on 8 vCPUs (AMD EPYC 9755).", "PBEsol single points in our DFT code, with a search for lower electronic states (96 atoms): 83 s on 8 vCPUs (AMD EPYC 9755).", "the phases, bands and saddle relaxed again in LDA, in our DFT code, with steps from PET-MAD (96 atoms): 290 s on 8 vCPUs (AMD EPYC 9755).", "LDA single points in our DFT code, with a search for lower electronic states (96 atoms): 73 s on 8 vCPUs (AMD EPYC 9755).", "HSE06 single points in our DFT code, with a search for lower electronic states (96 atoms): 45 s on one H100.", "r²SCAN+rVV10 single points in our DFT code, with a search for lower electronic states and Berry phases (96 atoms): 392 s on 8 vCPUs (AMD EPYC 9755).", "r²SCAN single points in our DFT code, with a search for lower electronic states and Berry phases (96 atoms): 440 s on 8 vCPUs (AMD EPYC 9755).", "PBEsol single points in our DFT code, with a search for lower electronic states and Berry phases (96 atoms): 83 s on 8 vCPUs (AMD EPYC 9755).", "LDA single points in our DFT code, with a search for lower electronic states and Berry phases (96 atoms): 82 s on 8 vCPUs (AMD EPYC 9755)."]}